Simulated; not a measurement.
{"material": "amorphous As₇Ge₇Te₆₃S₂₃", "nominal_atomic_percent": {"As": 7.0, "Ge": 7.0, "S": 23.0, "Te": 63.0}, "how_its_cells_were_made": "A learned potential (a NEP) cooled 6 melts of about 100 atoms (starting temperature 1200 K) at 0.7 K/ps, under 0.3 GPa, and another, PET-MAD, annealed them. VASP, in r²SCAN+rVV10 without spin, then relaxed each glass's atoms and volume at 0 K. The melts were cooled under a load, which was chosen to bring six trial glasses near their measured densities. So fast a quench leaves more disorder than a real glass has, and the composition may really crystallise or unmix.", "caution": "Some of these results are doubtful; see the notes after them.", "cell": "Number 3 of 6. One cell's values scatter about the glass's.", "atoms_in_the_cell": {"As": 6, "Ge": 7, "S": 23, "Te": 62}, "structure": {"method": "A learned potential's quench, last relaxed in r²SCAN+rVV10 by our DFT code.", "cubic_cell_side_angstrom": 14.792, "positions_angstrom": {"As": [[6.41, 14.63, 10.87], [1.67, 2.29, 9.36], [13.59, 3.44, 8.38], [3.87, 8.36, 6.61], [13.91, 14.07, 6.94], [3.09, 5.05, 7.68]], "Ge": [[6.16, 6.81, 4.51], [12.89, 6.44, 6.78], [10.49, 4.29, 5.41], [8.66, 1.74, 3.99], [8.45, 4.94, 2.53], [5.44, 2.41, 12.9], [11.79, 0.84, 5.25]], "S": [[3.98, 6.64, 5.04], [8.75, 2.99, 5.87], [13.65, 14.6, 4.61], [4.54, 12.24, 5.81], [14.46, 2.82, 10.4], [13.41, 11.92, 7.0], [14.35, 5.64, 8.26], [2.69, 4.3, 9.75], [10.12, 5.78, 3.78], [9.1, 2.84, 2.09], [12.29, 3.01, 5.02], [7.57, 6.71, 6.26], [12.73, 8.64, 7.15], [0.62, 2.5, 7.35], [7.0, 0.78, 12.86], [3.79, 7.05, 8.49], [10.86, 5.52, 7.24], [10.12, 0.05, 4.04], [6.44, 4.82, 3.52], [6.4, 8.64, 3.33], [5.85, 12.46, 11.29], [13.46, 6.13, 4.67], [11.85, 0.22, 7.39]], "Te": [[11.39, 1.49, 13.42], [1.22, 11.8, 3.04], [6.4, 4.44, 11.47], [9.9, 13.9, 13.6], [10.3, 2.43, 10.45], [4.65, 6.86, 13.05], [8.36, 6.21, 0.3], [1.7, 7.95, 11.17], [13.52, 14.26, 10.34], [10.35, 8.77, 9.95], [8.83, 11.63, 2.17], [5.81, 7.75, 0.78], [3.11, 2.62, 4.25], [12.1, 11.94, 1.52], [5.15, 2.88, 0.64], [13.96, 8.4, 2.15], [9.45, 8.95, 2.58], [7.75, 3.03, 9.46], [3.65, 10.38, 9.22], [7.09, 8.69, 7.59], [3.61, 9.77, 0.55], [1.74, 12.11, 12.5], [12.35, 8.33, 11.93], [0.68, 4.43, 4.74], [6.68, 0.22, 1.19], [14.56, 10.76, 0.73], [12.18, 4.68, 13.49], [1.28, 13.37, 10.04], [4.02, 1.63, 6.74], [12.38, 11.55, 4.3], [5.47, 3.89, 7.19], [8.19, 14.32, 7.56], [3.17, 1.31, 12.09], [11.55, 7.93, 0.96], [9.56, 12.05, 6.79], [2.36, 0.95, 14.74], [8.63, 6.99, 11.24], [1.26, 8.69, 6.05], [3.29, 4.97, 14.56], [8.94, 14.13, 10.26], [14.25, 9.23, 10.08], [11.34, 5.02, 10.77], [7.38, 11.39, 14.6], [5.1, 12.55, 8.15], [2.32, 13.29, 5.61], [0.57, 4.54, 1.97], [6.39, 8.79, 11.16], [7.98, 11.12, 10.77], [11.14, 9.15, 5.25], [0.33, 13.98, 13.96], [7.55, 10.63, 5.64], [2.7, 14.78, 3.23], [2.66, 9.46, 3.27], [6.38, 0.55, 3.9], [11.81, 12.06, 10.17], [11.53, 11.75, 12.92], [12.69, 3.81, 1.72], [1.22, 10.9, 7.86], [0.24, 4.92, 13.36], [5.02, 12.35, 0.81], [12.77, 1.11, 1.11], [0.56, 7.65, 13.68]]}}, "density": {"method": "The volume that VASP's r²SCAN+rVV10 gave after the learned potential's quench.", "known_error": "It was about 4% under the measured density in 32 chalcogenide glasses and films.", "g_per_cm3": 4.93}, "thermal_conductivity": {"method": "Calculated by the harmonic theory of Allen and Feldman, in r²SCAN+rVV10 without spin, by our plane-wave PAW DFT code. That relaxed the cell's atoms again at its volume, to 0.003 eV/Å, and found its force constants by perturbation theory, at 300 eV and Γ. They were interpolated to 4×4×4 wavevectors. The long-ranged forces of the Born charges are left out in this cell, where the filled and empty levels at that k-point, which may be a defect's, lie within 0.5 eV, and the levels there are smeared by 0.05 eV. A mode's diffusivity sums its couplings to the others by the heat flux, and we gave that sum's delta function a Gaussian's standard deviation of 0.34 meV, which is four spacings of the lower half of the modes. The modes have Bose–Einstein statistics, and the structure is frozen at every temperature. Anharmonicity, the long free paths of sound waves, any electrons' heat and a film's interfaces are left out.", "known_error": "It usually reads low, and it failed its check on changes. For about 35 chalcogenide glasses and films at room temperature, it gave a median of about 0.75 of the measured value, and 0.6 to 1.15 for eight in ten. Most bulk selenides read about 0.7, as did Ge₂Sb₂Te₅, the best-measured film, while one laboratory's films and two Te-rich glasses mostly read high. It followed the changes among bulk Ge–Ga–Se glasses, but among like tellurides it did worse than assuming none. Other temperatures are unchecked, and many such glasses soften or crystallise below 600 K.", "cautions": ["Some of these results are doubtful; see the notes after them."], "at_300_k_w_per_m_k": 0.139, "along_x_y_and_z_at_300_k_w_per_m_k": [0.143, 0.151, 0.124], "by_temperature_w_per_m_k": {"100 K": 0.13, "150 K": 0.135, "200 K": 0.138, "250 K": 0.139, "300 K": 0.139, "400 K": 0.14, "500 K": 0.14, "600 K": 0.14}, "notes_on_the_results": {"cautions": ["In this cell, some interpolated modes away from Γ are imaginary, and are left out."]}}, "notes_on_the_results": {"caution": ["Some or all of this glass's cells have partly unmixed, into domains about as wide as a cell. So the values can depend on the cell's size, and needn't be a uniform glass's. "]}, "run_times": ["r²SCAN+rVV10 relaxation, perturbation theory and Allen–Feldman sums in our DFT code (98 atoms): 1,032 s on 16 vCPUs (AMD EPYC)."]}